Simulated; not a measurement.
{"formula": "Sc3Ru3GeP2", "space_group": "P-62m", "property": "electric field gradients and quadrupole couplings", "method": {"name": "r²SCAN", "program": "dft", "known_error": "In our tests on 74 crystals, 83 quadrupole couplings of various elements lay typically 10% from the measured ones, and within 25% four times in five, though small ones can be far off."}, "notes": ["The gradients are for atoms at rest. Vzz is the tensor's principal value of largest size. A coupling is the size of eQVzz/h, for the isotope's tabulated quadrupole moment Q (Stone, IAEA, INDC(NDS)-0833, 2021)."], "caution": "Some of these results are doubtful; see the notes after them.", "structure": {"cell": {"a": 6.602, "c": 3.665}, "sites": [["Sc", "3f", 0.4151, 0, 0], ["Ru", "3g", 0.7476, 0, 0.5], ["Ge", "1a", 0, 0, 0], ["P", "2d", "1/3", "2/3", 0.5]], "relaxed_in": "r²SCAN", "starting_structure": "a calculated one from the Open Quantum Materials Database"}, "values": {"sites": {"Sc": {"Vzz_1e21_V_per_m2": -1.94, "asymmetry": 0.66, "Vzz_axis": "at right angles to c (towards a neighbouring Ge)", "isotope": "45Sc", "quadrupole_coupling_size_MHz": 10.3, "highest_NQR_line_MHz": 2.11}, "Ru": {"Vzz_1e21_V_per_m2": 3.83, "asymmetry": 0.51, "isotope": "101Ru", "quadrupole_coupling_size_MHz": 42.6, "highest_NQR_line_MHz": 12.2}, "Ge": {"Vzz_1e21_V_per_m2": -3.77, "asymmetry": 0.0, "isotope": "73Ge", "quadrupole_coupling_size_MHz": 17.9, "highest_NQR_line_MHz": 2.98}, "P": {"Vzz_1e21_V_per_m2": -3.22, "asymmetry": 0.0}}}, "ground_state": {"method": "r²SCAN", "program": "dft", "energy_above_hull_meV_per_atom": 0, "magnetic_order": "none"}, "notes_on_the_results": {"notes": ["At Ru, Ge and P, a coarser mesh of k-points may change the gradient by up to a quarter, or by 0.04 × 10²¹ V/m² where it is small."]}, "run_times": {"this_property": ["r²SCAN single point with electric field gradients (9 atoms, 3,234 k-points): 18 s on 16 vCPUs (AMD EPYC).", "r²SCAN single point with electric field gradients (9 atoms, 1,700 k-points): 25 s on 4 vCPUs (AMD EPYC).", "Together these used 6.5 vCPU-minutes."]}}